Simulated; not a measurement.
{"formula": "La2RuCu", "space_group": "P2_1/m", "property": "electric field gradients and quadrupole couplings", "method": {"name": "r²SCAN", "program": "dft", "known_error": "In our tests on 74 crystals, 83 quadrupole couplings of various elements lay typically 10% from the measured ones, and within 25% four times in five, though small ones can be far off."}, "notes": ["The gradients are for atoms at rest. Vzz is the tensor's principal value of largest size. A coupling is the size of eQVzz/h, for the isotope's tabulated quadrupole moment Q (Stone, IAEA, INDC(NDS)-0833, 2021). A site's number counts its element's sites in the structure's order."], "caution": "Some of these results are doubtful; see the notes after them.", "structure": {"cell": {"a": 6.143, "b": 4.125, "c": 8.073, "beta": 109.17}, "sites": [["La", "2e", 0.2257, 0.25, 0.4441], ["La", "2e", 0.2261, 0.25, 0.9171], ["Ru", "2e", 0.6607, 0.25, 0.2832], ["Cu", "2e", 0.6397, 0.25, 0.7867]], "relaxed_in": "r²SCAN", "starting_structure": "a calculated one from the Open Quantum Materials Database"}, "values": {"sites": {"La1": {"Vzz_1e21_V_per_m2": -4.62, "asymmetry": 0.65, "isotope": "139La", "quadrupole_coupling_size_MHz": 23.0, "highest_NQR_line_MHz": 4.71}, "La2": {"Vzz_1e21_V_per_m2": -6.33, "asymmetry": 0.22, "isotope": "139La", "quadrupole_coupling_size_MHz": 31.5, "highest_NQR_line_MHz": 6.72}, "Ru": {"Vzz_1e21_V_per_m2": -6.52, "asymmetry": 0.44, "isotope": "101Ru", "quadrupole_coupling_size_MHz": 72.5, "highest_NQR_line_MHz": 21.0}, "Cu": {"Vzz_1e21_V_per_m2": 5.54, "asymmetry": 0.21, "Vzz_axis": "along c", "isotope": "63Cu", "quadrupole_coupling_size_MHz": 29.5, "highest_NQR_line_MHz": 14.8}}}, "ground_state": {"method": "r²SCAN", "program": "dft", "energy_above_hull_meV_per_atom": 20, "magnetic_order": "none"}, "notes_on_the_results": {"notes": ["By Löwdin's projections, Cu's d orbitals hold 9.70 electrons, and dxy + dx²−y² − (dxz + dyz)/2 − dz² is 0.00, with z along the axis of Vzz. These counts move charge from anions to cations, so they compare only between sites with like neighbours, and to about 0.03 electron. A positive imbalance makes Vzz more positive, but uneven p orbitals, which aren't counted, often outweigh it.", "At La1, La2 and Ru, a coarser mesh of k-points may change the gradient by up to a quarter, or by 0.04 × 10²¹ V/m² where it is small.", "The remaining notes are on the crystal's structure and ground state.", "Learned potentials relaxed some other structures of this formula and put them higher, and DFT didn't calculate them, so one may still be lower."]}, "run_times": {"this_property": ["r²SCAN single point with electric field gradients, 2 runs (8 atoms): 26 s (972 k-points) and 43 s (1,960 k-points) on 16 vCPUs (AMD EPYC).", "r²SCAN single point (8 atoms, 480 k-points): 19 s on 16 vCPUs (AMD EPYC).", "Together these used 23 vCPU-minutes."]}}